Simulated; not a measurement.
{"material": "amorphous SiO₂/largely crystalline HfO₂ with an oxide layer of 75% Te and 25% Ga", "family": "dipole layers between amorphous silica and largely crystalline hafnia", "design": {"dopant": "Ga", "codopant": "Te", "share": 75}, "added_cations_1e14_per_cm2": {"Ga": 1.81, "Te": 5.44}, "method": "Learned potentials made this structure. NEP89 quenched the two films, and PET-MAD relaxed them, and then, with every mass set to 25 u, melted the middle of the stack at 5000 K, held it at 3200 K for 4.5 ps, cooled it to 1400 K in 9 ps and then to 100 K, and relaxed it. r²SCAN at 500 eV (PAW, Γ point, dipole correction) then relaxed it for up to 12 steps, towards 0.12 eV/Å. Atoms tagged 0 stayed where the potentials put them, and those tagged 2 moved as one body. The undoped stacks' and crystalline oxides' values were calculated beforehand in the DFT code, with the same PAW files. A threshold shift is the vacuum step of a blank, which is the same stack with a layer of HfO₂, less this stack's.", "check_against_measurements": "This method missed its check: for six elements, differences between mean shifts were 0.32 V off, where 0.25 was allowed and predicting no change gives 0.44. That supports a large change's direction, and not its size. The other quantities are unchecked. No measured shift was compared for Ga. No measured shift was compared for Te.", "limits": "There is no silicon channel, gate metal or fixed charge, and the layer was put at the interface by hand. The potentials have no explicit long-range electrostatics. PET-MAD's energies favour large dipoles more than r²SCAN's do, so it probably exaggerates differences between layers. The slab's free faces can set its gap. The melt's height is fixed by an assumed volume for each oxide, which the added thickness mostly repeats.", "note": "This is one small glass. Its step scatters from glass to glass by 0.6 to 1.2 V, depending on the layer, so only the mean of many is a prediction. A state's shares are as the DFT code divides it among the atoms, and another division would give other shares.", "zero_of_the_shifts": "The blank only adds HfO₂ to HfO₂, which should shift nothing, yet its vacuum step lies 0.26 ± 0.05 V from that of the stack with no layer, for an unknown cause. So the zero of these shifts is unsure by about that much, and those from the blank were mostly more negative than the measured ones.", "threshold_shift_of_all_cells_V": {"mean": -0.64, "standard_error": 0.068, "cells": 127, "mean_from_the_stack_with_no_layer": -0.374}, "r2SCAN": {"vacuum_step_hafnia_less_silica_eV": 0.45, "slab_gap_eV": 2.397, "highest_filled_state_shares": {"O": 0.95, "Si": 0.0, "Hf": 0.05, "Te": 0.0, "Ga": 0.0}, "lowest_empty_state_shares": {"O": 0.46, "Si": 0.03, "Hf": 0.01, "Te": 0.5, "Ga": 0.0}, "threshold_shift_V": -2.073, "largest_force_left_eV_per_angstrom": 0.061, "dopants": {"Ga": {"effective_coordination_number": 4.32, "oxygen_bond_angstrom": 1.895, "share_of_its_oxygens_on_Si": 0.25, "share_of_its_oxygens_on_Hf": 0.62}, "Te": {"effective_coordination_number": 3.13, "oxygen_bond_angstrom": 1.915, "share_of_its_oxygens_on_Si": 0.26, "share_of_its_oxygens_on_Hf": 0.63}}, "Si_O_Si_bridges": 43, "oxygens_on_one_Si": 10, "O_O_bonds": 0}, "structure_from_the_learned_potentials": {"cell_angstrom": [10.5, 10.5, 30.0], "elements": "O Si O Si O O O Si Si Si Si O O O O O O O Si O O O O O O O O Si Si O O O Si Si Si Si O O O O O Si O Si Si O O Si O O O Si Si Si O O Si O O O O O O O O O O Si Si O O Si O O O O Hf O Hf O Hf O O O O O O O Hf O O O O Hf O Hf Hf Hf Hf Hf O O O O O O O O Hf Hf O O O O O O O O Hf Hf O O Hf O Hf O O Hf O Hf O Hf O O Hf O Hf O Hf Hf O Hf O O O O O O O O O O Te O Ga Te O Te Te O Te O Ga O O O Te", "tags": "11100011011101111000110011011101001011001111000111100000000100000100000112211211111112122112122122112222121111211122211212222222211211212212112211111111111111111111111", "positions_angstrom": [[9.317, 6.685, 14.527], [3.819, 2.807, 13.306], [6.554, 2.478, 10.106], [8.991, 2.382, 6.561], [5.299, 9.043, 7.46], [9.316, 6.219, 5.475], [3.526, 4.415, 13.007], [8.874, 1.101, 11.967], [4.609, 7.704, 8.043], [0.786, 5.348, 10.231], [6.36, 2.758, 11.696], [1.793, 9.398, 9.027], [9.418, 9.768, 7.822], [10.441, 1.481, 12.192], [6.964, 5.66, 9.927], [2.643, 8.242, 11.272], [4.326, 5.059, 9.848], [3.86, 3.095, 8.348], [1.38, 1.75, 6.92], [6.755, 5.609, 5.468], [0.865, 5.323, 11.868], [4.633, 7.899, 9.62], [10.026, 8.776, 5.474], [5.055, 3.831, 6.209], [6.127, 4.34, 11.878], [8.603, 0.902, 10.351], [8.08, 2.36, 7.915], [4.279, 7.986, 11.178], [0.252, 6.398, 15.209], [8.562, 9.147, 16.13], [10.437, 7.407, 7.673], [7.736, 2.218, 12.416], [5.292, 5.45, 6.141], [2.692, 6.386, 6.492], [2.38, 0.381, 9.347], [8.342, 5.941, 9.101], [4.926, 6.592, 11.73], [9.709, 5.386, 9.84], [0.071, 2.704, 6.833], [8.96, 0.892, 5.856], [1.78, 4.15, 9.759], [1.511, 0.987, 12.361], [1.263, 7.636, 14.96], [1.484, 8.22, 10.078], [9.948, 10.167, 6.324], [8.339, 5.241, 7.66], [8.464, 3.611, 5.642], [7.533, 1.513, 9.227], [8.632, 10.363, 13.082], [1.739, 10.213, 13.298], [4.969, 2.156, 12.31], [4.161, 2.634, 6.826], [5.199, 0.071, 7.975], [8.218, 5.172, 6.041], [0.951, 0.298, 6.322], [2.693, 2.35, 6.154], [10.4, 7.28, 6.042], [2.547, 5.174, 7.585], [3.906, 0.121, 8.953], [10.347, 8.462, 10.15], [8.208, 7.57, 8.942], [5.4, 6.366, 7.508], [3.919, 6.022, 5.458], [6.625, 0.3, 8.683], [1.715, 1.569, 8.483], [2.125, 0.712, 10.888], [4.995, 1.237, 6.849], [9.597, 8.398, 8.672], [3.162, 4.442, 8.913], [3.12, 7.67, 7.386], [1.366, 6.71, 5.64], [5.613, 5.423, 10.794], [8.092, 6.251, 20.442], [1.696, 9.696, 24.538], [1.697, 6.198, 24.542], [6.825, 0.398, 15.142], [1.419, 5.848, 19.256], [1.694, 2.696, 24.538], [6.351, 9.913, 19.286], [0.146, 6.09, 20.905], [3.29, 0.138, 17.888], [5.36, 6.474, 20.546], [1.577, 6.655, 9.679], [9.811, 3.079, 16.725], [10.067, 7.963, 18.7], [4.101, 4.448, 22.529], [5.29, 9.639, 20.95], [9.35, 4.454, 22.527], [2.846, 7.947, 24.114], [7.773, 6.122, 16.933], [1.847, 9.273, 17.255], [9.354, 7.946, 22.529], [0.194, 10.143, 15.489], [2.843, 0.947, 24.111], [6.622, 0.949, 22.725], [5.492, 1.548, 16.015], [0.26, 9.696, 23.009], [5.511, 6.198, 23.013], [9.044, 8.114, 20.439], [4.122, 7.981, 20.418], [9.347, 0.953, 22.526], [1.376, 4.448, 22.724], [9.387, 9.7, 24.477], [9.385, 2.701, 24.478], [5.169, 6.925, 17.539], [9.389, 6.198, 24.484], [7.776, 4.4, 18.743], [7.897, 9.788, 20.69], [2.13, 9.433, 15.084], [10.399, 9.424, 17.473], [6.626, 4.45, 22.723], [2.358, 7.428, 19.92], [10.422, 2.645, 20.833], [2.366, 2.188, 13.018], [4.097, 0.948, 22.528], [6.948, 6.198, 24.541], [4.138, 9.699, 24.486], [10.378, 9.75, 20.893], [6.51, 2.757, 18.906], [8.092, 0.949, 24.11], [6.624, 2.84, 16.844], [4.138, 6.196, 24.482], [8.097, 7.947, 24.113], [1.381, 7.948, 22.722], [2.843, 4.446, 24.112], [6.944, 2.7, 24.54], [6.628, 7.947, 22.724], [5.507, 2.699, 23.012], [6.947, 9.697, 24.539], [9.135, 0.969, 20.442], [1.129, 5.141, 14.46], [5.509, 9.697, 23.013], [7.87, 2.726, 20.573], [5.053, 2.684, 20.52], [0.258, 2.698, 23.009], [4.373, 2.661, 14.794], [8.095, 4.449, 24.112], [1.372, 0.947, 22.722], [9.11, 4.403, 20.473], [0.26, 6.199, 23.013], [2.529, 4.258, 19.788], [6.67, 6.208, 18.904], [4.103, 7.954, 22.531], [4.134, 2.698, 24.481], [3.85, 10.481, 15.891], [7.233, 8.186, 18.872], [2.742, 1.381, 19.406], [5.156, 1.06, 18.011], [3.707, 8.178, 14.314], [7.575, 0.973, 18.866], [10.216, 0.7, 18.442], [2.622, 5.67, 17.521], [3.126, 2.71, 20.737], [5.207, 4.509, 18.449], [7.962, 7.342, 15.564], [4.358, 5.352, 16.946], [0.056, 5.976, 16.727], [8.797, 0.312, 15.027], [5.327, 9.064, 13.99], [10.264, 4.677, 18.843], [2.254, 5.819, 13.106], [1.885, 1.536, 16.799], [9.157, 4.842, 17.3], [4.369, 9.18, 18.74], [6.475, 7.641, 14.47], [5.084, 9.107, 12.014], [0.676, 2.436, 17.907]]}, "structure_after_r2SCAN": {"cell_angstrom": [10.5, 10.5, 30.0], "elements": "O Si O Si O O O Si Si Si Si O O O O O O O Si O O O O O O O O Si Si O O O Si Si Si Si O O O O O Si O Si Si O O Si O O O Si Si Si O O Si O O O O O O O O O O Si Si O O Si O O O O Hf O Hf O Hf O O O O O O O Hf O O O O Hf O Hf Hf Hf Hf Hf O O O O O O O O Hf Hf O O O O O O O O Hf Hf O O Hf O Hf O O Hf O Hf O Hf O O Hf O Hf O Hf Hf O Hf O O O O O O O O O O Te O Ga Te O Te Te O Te O Ga O O O Te", "tags": "11100011011101111000110011011101001011001111000111100000000100000100000112211211111112122112122122112222121111211122211212222222211211212212112211111111111111111111111", "positions_angstrom": [[9.109, 6.901, 14.484], [3.65, 2.959, 13.18], [6.477, 2.525, 10.055], [8.991, 2.382, 6.561], [5.299, 9.043, 7.46], [9.316, 6.219, 5.475], [3.335, 4.56, 12.892], [8.76, 1.168, 11.947], [4.609, 7.704, 8.043], [0.784, 5.38, 10.223], [6.25, 2.821, 11.645], [1.799, 9.391, 8.979], [9.418, 9.768, 7.822], [10.32, 1.569, 12.121], [6.955, 5.669, 9.91], [2.606, 8.248, 11.252], [4.32, 5.097, 9.827], [3.86, 3.095, 8.348], [1.38, 1.75, 6.92], [6.755, 5.609, 5.468], [0.798, 5.46, 11.85], [4.61, 7.925, 9.609], [10.026, 8.776, 5.474], [5.055, 3.831, 6.209], [6.081, 4.403, 11.871], [8.53, 0.941, 10.336], [8.08, 2.36, 7.915], [4.248, 8.034, 11.167], [0.011, 6.54, 15.195], [8.239, 9.386, 16.095], [10.437, 7.407, 7.673], [7.609, 2.273, 12.37], [5.292, 5.45, 6.141], [2.692, 6.386, 6.492], [2.371, 0.371, 9.34], [8.342, 5.941, 9.101], [4.935, 6.665, 11.71], [9.71, 5.384, 9.813], [0.071, 2.704, 6.833], [8.96, 0.892, 5.856], [1.785, 4.174, 9.777], [1.378, 1.072, 12.298], [1.108, 7.696, 14.91], [1.478, 8.229, 10.046], [9.948, 10.167, 6.324], [8.339, 5.241, 7.66], [8.464, 3.611, 5.642], [7.484, 1.549, 9.22], [8.492, 10.456, 13.055], [1.563, 10.337, 13.28], [4.808, 2.284, 12.199], [4.161, 2.634, 6.826], [5.199, 0.071, 7.975], [8.218, 5.172, 6.041], [0.951, 0.298, 6.322], [2.693, 2.35, 6.154], [10.4, 7.28, 6.042], [2.547, 5.174, 7.585], [3.906, 0.121, 8.953], [10.35, 8.486, 10.138], [8.208, 7.57, 8.942], [5.4, 6.366, 7.508], [3.919, 6.022, 5.458], [6.625, 0.3, 8.683], [1.715, 1.569, 8.483], [2.035, 0.687, 10.864], [4.995, 1.237, 6.849], [9.597, 8.398, 8.672], [3.162, 4.442, 8.913], [3.12, 7.67, 7.386], [1.366, 6.71, 5.64], [5.596, 5.486, 10.783], [7.488, 6.564, 20.326], [1.09, 10.035, 24.41], [1.091, 6.537, 24.415], [6.608, 0.637, 15.062], [0.735, 6.359, 18.966], [1.088, 3.034, 24.411], [5.877, 10.17, 19.207], [-0.482, 6.501, 20.744], [2.852, 0.508, 17.801], [4.775, 6.868, 20.259], [1.565, 6.673, 9.625], [9.345, 3.348, 16.587], [9.715, 8.112, 18.571], [3.495, 4.787, 22.401], [4.73, 9.974, 20.82], [8.744, 4.793, 22.4], [2.241, 8.286, 23.986], [7.43, 6.387, 16.789], [1.471, 9.543, 17.204], [8.748, 8.285, 22.401], [-0.117, 10.17, 15.375], [2.237, 1.285, 23.983], [6.016, 1.288, 22.598], [5.221, 1.758, 15.947], [-0.345, 10.035, 22.881], [4.906, 6.537, 22.885], [8.555, 8.354, 20.317], [3.515, 8.343, 20.298], [8.741, 1.292, 22.398], [0.77, 4.787, 22.596], [8.781, 10.039, 24.349], [8.779, 3.039, 24.351], [4.852, 7.26, 17.17], [8.783, 6.537, 24.357], [7.218, 4.718, 18.628], [7.362, 10.042, 20.606], [1.881, 9.561, 15.078], [10.029, 9.655, 17.422], [6.02, 4.788, 22.595], [1.746, 7.789, 19.84], [9.828, 2.947, 20.692], [2.216, 2.318, 12.866], [3.491, 1.286, 22.401], [6.342, 6.536, 24.414], [3.532, 10.038, 24.359], [9.835, 10.067, 20.701], [5.964, 3.072, 18.835], [7.486, 1.287, 23.983], [6.248, 3.106, 16.759], [3.532, 6.534, 24.354], [7.491, 8.286, 23.985], [0.775, 8.286, 22.595], [2.237, 4.784, 23.985], [6.339, 3.039, 24.412], [6.022, 8.285, 22.597], [4.902, 3.038, 22.885], [6.341, 10.035, 24.411], [8.58, 1.255, 20.334], [0.854, 5.242, 14.448], [4.903, 10.036, 22.886], [7.266, 3.054, 20.475], [4.456, 3.127, 20.373], [-0.348, 3.037, 22.882], [4.159, 2.841, 14.675], [7.489, 4.787, 23.984], [0.766, 1.286, 22.594], [8.524, 4.711, 20.362], [-0.346, 6.538, 22.885], [1.909, 4.644, 19.508], [6.159, 6.548, 18.734], [3.497, 8.292, 22.404], [3.529, 3.036, 24.353], [3.484, 10.738, 15.82], [6.84, 8.495, 18.692], [2.243, 1.78, 19.261], [4.692, 1.408, 17.918], [3.517, 8.38, 14.269], [7.053, 1.271, 18.798], [9.705, 0.972, 18.262], [2.243, 6.317, 17.467], [2.522, 3.201, 20.548], [4.68, 4.862, 18.219], [7.709, 7.59, 15.455], [3.845, 5.757, 16.768], [-0.256, 6.158, 16.721], [8.569, 0.496, 14.962], [5.079, 9.331, 13.928], [9.715, 4.925, 18.76], [2.07, 5.944, 13.192], [1.372, 1.786, 16.675], [8.674, 5.051, 17.199], [3.887, 9.481, 18.599], [6.32, 7.988, 14.285], [4.978, 9.223, 11.967], [0.183, 2.697, 17.793]]}, "run_times": ["melt and quench of 2 cells with the learned potential PET-MAD, 64 runs (167 atoms): 2,304 to 5,700 s each on 4 vCPUs (AMD EPYC, Intel Xeon).", "r²SCAN relaxation, 128 runs (167 atoms): 124 to 1,288 s each on 16 vCPUs (AMD EPYC, Intel Xeon).", "HSE06 single point, 3 runs (167 atoms): 437 to 602 s each on 16 vCPUs (AMD EPYC)."]}